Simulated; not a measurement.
{"formula": "Fe2RhSi", "space_group": "P4mm", "property": "optical response and colour of a metal", "method": {"name": "r²SCAN", "program": "dft", "known_error": "In our tests on 21 metals, its reflectance near 633 nm missed the measured one by 4 percentage points in the median, but by 19 to 28 in copper, TiN and AuAl₂, and in an earlier test by 38 in VN."}, "notes": ["The spectrum is that of independent particles, without local fields or spin–orbit coupling. The free electrons' damping isn't calculated, but taken as 0.1 eV. The transitions between bands are smeared by 0.1 eV, and their lifetimes, which would smooth peaks and dips, are left out.", "A reflectance is a flat surface's at normal incidence, and the colour is that of its mirror reflection in daylight. They and ε are means over polarisations. The film is free-standing and has that mean ε, and the sunlight is AM1.5G. The sphere is far smaller than the wavelength, and a value for a range is a mean over photon energy. The dip is the lowest clear local minimum from 390 to 750 nm, and its place is only rough.", "These are the figures of the magnetic order that is given, and can change much with that order. The plasma energy and colour can be far off if the moments are false.", "The lowest plasmon is taken as the first energy at which ε₁ rises through zero with an ε₂ under 2, or under 5 if that zero is sharp. The strongest peak of energy loss can lie far higher. Over 8 eV ε₁ often grazes zero, so the plasmon can be many eV wide, and another zero could have counted. Its energy hasn't been tested against measurement.", "The remaining notes are on the crystal's structure and ground state.", "r²SCAN puts the magnetic metals Cr, Fe and Co too low in energy beside many of their compounds, so one that has been made can seem unstable, most of all where that element is among its competing phases.", "r²SCAN can give a metal moments that are too large, or that the real one lacks, and can choose the wrong order."], "structure": {"cell": {"a": 2.895, "c": 5.718}, "sites": [["Fe", "1a", 0, 0, 0], ["Fe", "1b", 0.5, 0.5, 0.2296], ["Rh", "1a", 0, 0, 0.5218], ["Si", "1b", 0.5, 0.5, 0.7706]], "relaxed_in": "r²SCAN", "starting_structure": "a calculated one from the Alexandria database"}, "values": {"unscreened_plasma_energy_of_free_electrons_eV": 4.25, "least_unscreened_plasma_energy_over_polarisations_eV": 3.68, "polarisation_of_plasmon_and_onset": "across c", "lowest_plasmon_eV": 20.15, "interband_onset_eV": null, "reflectance_percent": {"450 nm": 51, "550 nm": 52, "633 nm": 57, "650 nm": 59}, "permittivity_at_633_nm": {"ε1": -2.4, "ε2": 22}, "dip_in_reflectance": {"wavelength_nm": 470, "reflectance_percent": 49}, "interband_ε2": {"0.5 eV": 28, "0.75 eV": 41, "1 eV": 32, "1.25 eV": 35, "1.5 eV": 34, "2 eV": 21, "3 eV": 16, "5 eV": 7.7}, "plasmonic_quality_−ε1/ε2_at_633_nm": 0.11, "colour_CIELAB": {"L*": 78, "a*": 3, "b*": 2, "C*": 4}, "sunlight_absorbed_by_an_opaque_piece_percent": 42, "daylight_through_a_10_nm_film_percent": 23, "width_of_hyperbolic_range_eV": 0.0, "absorption_of_a_small_sphere_in_water_um2_per_um3": {"400 to 700 nm": 14, "700 to 1350 nm": 3.9}, "mean_interband_ε2_from_800_to_2500_nm": 35}, "ground_state": {"method": "r²SCAN", "program": "dft", "energy_above_hull_meV_per_atom": 92, "magnetic_order": "ferromagnetic"}, "notes_on_the_results": {"notes": ["The free electrons' plasma energy is 4.25 eV (4.5 across c and 3.7 along c). The plasmon is given for light polarised across c, where the crystal conducts best. That polarisation's ε₁ first rises through zero at 0.89 eV, but with an ε₂ of 37 that is too damped to count as a plasmon. The lowest zero that is sharp, or has little loss, is the plasmon at 20.15 eV.", "Up to 8 eV, the mean ε₂ of the transitions between bands has a local peak of 42 at 0.7 eV. For light polarised across c, the ε₂ of the transitions between bands is already over 1 at 0.3 eV, the lowest energy that is looked at, so no onset is given. A clear window, in which it stays under 1 just above the plasmon, is looked for only where the plasmon lies under 5 eV.", "At 633 nm, depending on the polarisation, it reflects 58% across c and 56% along c, a contrast of 3 points by the unrounded values.", "The absorption of a small sphere of it in water has no strong, clear peak between 0.5 and 5 eV, but rises to 60 μm² per μm³ by 5 eV. The sphere's plasmon needs ε₁ near −3.5 and a small ε₂.", "From 2.75 eV to 4.02 eV, ε₁ is negative for one polarisation and positive for another, and that is the widest of several such stretches. But to count as hyperbolic it has to be larger in size than ε₂ in both, and no such range is 0.05 eV wide. Within that stretch it comes nearest at 2.91 eV, where ε is −3.2 + 18i across c and 3.0 + 18i along c.", "The remaining notes are on the crystal's structure and ground state.", "The crystal lies 92 meV per atom above another structure of this formula, one from our own calculations in space group P4/nmm."]}, "run_times": {"this_property": ["r²SCAN single point with independent-particle optics (4 atoms, 4,096 k-points, 62 bands, k·p interpolation between the k-points, spin-polarised): 5.1 min on 4 vCPUs (Intel Xeon)."]}}